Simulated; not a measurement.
{"formula": "AgCuSO4", "space_group": "I-4", "property": "relaxed structure and formation energy", "method": {"name": "r²SCAN", "program": "dft", "known_error": "On oxides and halides in our tests, it missed measured formation enthalpies by 0.07 eV per atom and volumes by 1% on average. Its competing phases and elements may have used any of our builds. Put on one zero, their energies agreed within 0.13 meV per atom in nine of ten, but about one magnetic run in fifty ended in another state."}, "notes": ["A learned potential took the relaxation's first steps, and DFT finished it. No distortion of lower symmetry was looked for, except any that an order of spins or orbitals brings, so the crystal may be unstable against one.", "The hull is built from a list of measured and predicted phases of these elements, in the same method. Most of those were relaxed by a learned potential and then loosely by DFT, which in a few left the potential's cell as it was.", "In our tests the cohesive energies of 22 transition metals missed by 0.4 eV per atom on average, and a compound carries its elements' errors in proportion.", "The formation energy is relative to fcc Ag, fcc Cu, orthorhombic S₈ and O₂ molecules.", "Our list of phases has no other structure of this formula, so none was compared.", "r²SCAN binds monovalent Cu in oxides too weakly against divalent Cu and the metal, by about 0.1 eV for each Cu atom in our test against measurement. So it makes Cu₂O unstable against CuO and Cu, though the real one is stable.", "r²SCAN puts Cu's and Ag's filled d levels too high, so such a compound's gap is typically 0.8 to 1.5 eV too narrow, and can close."], "caution": "Some of these results are doubtful; see the notes after them.", "structure": {"cell": {"a": 5.738, "c": 5.666}, "sites": [["Ag", "2a", 0, 0, 0], ["Cu", "2b", 0, 0, 0.5], ["S", "2c", 0, 0.5, 0.25], ["O", "8g", 0.1252, 0.3265, 0.3989]], "relaxed_in": "r²SCAN", "before_relaxation": {"source": "a calculated one from the Alexandria database", "space_group": "I-4", "cell": {"a": 5.764, "c": 5.944}, "sites": [["Ag", "2a", 0, 0, 0], ["Cu", "2b", 0, 0, 0.5], ["S", "2c", 0, 0.5, 0.25], ["O", "8g", 0.1256, 0.3256, 0.393]]}}, "values": {"formation_energy_eV_per_atom": -0.941, "energy_above_hull_meV_per_atom": 104, "cohesive_energy_eV_per_atom": 3.95, "band_gap_eV": 0.51, "gap_is_direct": false, "least_direct_gap_eV": 0.83, "density_g_per_cm3": 4.76, "volume_Å3_per_atom": 13.33, "magnetic_order": "none", "dimensions_of_bonding": 3, "is_polar": false, "nearest_neighbours_Å": {"S–O": 1.49, "Cu–O": 2.09, "Ag–O": 2.44}, "neighbours": {"Ag": "4 O at 2.44 Å and 2 Cu at 2.83 Å [AgO₄, with angles of 93 and 153°]", "Cu": "4 O at 2.09 Å and 2 Ag at 2.83 Å [CuO₄, with angles of 94 and 148°]", "S": "4 O at 1.49 Å", "O": "1 S at 1.49 Å, 1 Cu at 2.09 Å (S–O–Cu 126°) and 1 Ag at 2.44 Å"}, "lowest_mixture_of_other_formulas": [{"formula": "CuSO4", "space_group": "Pnma", "share_of_atoms": 0.857, "formation_energy_eV_per_atom": -1.219, "structure_is_from": "the Materials Project"}, {"formula": "Ag", "share_of_atoms": 0.143}], "energy_above_that_mixture_meV_per_atom": 104}, "notes_on_the_results": {"notes": ["With a gap as narrow as this crystal's, r²SCAN can put the wrong valley lowest, as it does in Ge.", "Through its 4 O, Ag shares corners with 4 Cu and 4 S. Through its 4 O, Cu shares corners with 4 Ag and 4 S. Through its 4 O, S shares corners with 4 Ag and 4 Cu.", "No lower state came from starting with parallel or opposed spins.", "The band gap is indirect, from the zone-boundary point k = (1, 0, 0) to Γ. The least direct gap lies at Γ. Here k is in the reciprocal axes of the conventional cell."]}, "run_times": {"relaxation_and_ground_state": ["The learned potential PET-MAD, first guess at the structure, which DFT may not use (7 atoms): 16 s on 4 vCPUs (AMD EPYC).", "r²SCAN single point, 5 runs (7 atoms): from 4 s (108 k-points, light settings) to 20 s (8×8×8 k-mesh) on 4 vCPUs (AMD EPYC), summing to 48 s.", "r²SCAN relaxation (7 atoms, 192 k-points, 6 steps): 12 s on 4 vCPUs (AMD EPYC).", "r²SCAN single point with band energies, 2 runs (7 atoms, 256 k-points): 8 s (bands at 11 k-points) and 18 s (bands at 211 k-points) on 4 vCPUs (AMD EPYC).", "Together these used 6.8 vCPU-minutes."]}}